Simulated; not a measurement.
{"formula": "Bi12RuO20", "space_group": "I23", "property": "refractive index and optical absorption", "method": {"name": "r²SCAN by independent particles, moved to HSE06's gap, without excitons, local fields, phonons or spin–orbit coupling", "program": "dft", "known_error": "In our tests on 54 crystals with direct gaps over 1.2 eV, it missed the refractive index measured below the gap by 3% on average, while Abbe numbers were about a quarter too high, and absorption near the edge was often only half the measured."}, "notes": ["If p, d or f levels of Bi form a band edge, spin–orbit coupling mixes them, which can brighten a weak or forbidden transition, though not one that parity forbids.", "The onsets share the error of HSE06's gap. In our tests on 13 compounds of Ru, Rh or Os without moments, to which it gave under 2.3 eV, HSE06's gap was always wider than the measured one, by 0.35 eV on average.", "Coordinates of k are in the reciprocal axes of the conventional cell.", "The remaining notes are on the crystal's structure and ground state.", "The gap in r²SCAN is typically 20 to 30% too narrow, by our tests.", "With spin–orbit coupling a gap in r²SCAN is usually too narrow, so it needn't be nearer the real one than the gap without."], "caution": "Some of these results are doubtful; see the notes after them.", "values": {"refractive_index_at_long_wavelengths": 2.41, "electronic_permittivity": 5.79, "refractive_index_at_589_nm": 2.8, "abbe_number": null, "onset_of_direct_absorption_at_1_per_μm_eV": 2.11, "onset_above_band_gap_eV": 0.03, "onset_of_direct_absorption_at_10_per_μm_eV": 2.3, "direct_absorption_at_589_nm_per_μm": 0.95, "efficiency_of_an_ideal_solar_cell_0.5_μm_thick_by_direct_absorption_percent": 19.8}, "structure": {"cell": {"a": 10.234}, "sites": [["Bi", "24f", 0.0166, 0.176, 0.3199], ["Ru", "2a", 0, 0, 0], ["O", "8c", 0.192, 0.192, 0.192], ["O", "8c", 0.3938, 0.3938, 0.3938], ["O", "24f", 0.0117, 0.3663, 0.7458]], "relaxed_in": "r²SCAN", "starting_structure": "a calculated one from the Materials Project"}, "ground_state": {"method": "r²SCAN", "program": "dft", "energy_above_hull_meV_per_atom": 41, "magnetic_order": "none"}, "notes_on_the_results": {"notes": ["Every transition is moved up by 0.94 eV, which makes the least direct gap 2.08 eV, as in HSE06. That is also its band gap.", "The transition across r²SCAN's least direct gap, at a point near k = (0.8, 0, 0), is weak: its Kane energy 2|p|²/m is 0.02 eV, as a mean over polarisations. That is summed over the 2 transitions within about 0.03 eV of the lowest. The first transition at that point whose mean Kane energy is 1 eV or more lies 2.45 eV higher.", "Up to 9 eV, the mean ε₂, smoothed, has peaks of 3.0 at 2.4 eV, 0.92 at 3.5 eV and 8.5 at 6.7 eV.", "Light of 589 nm lies above the direct gap, so the index there is the real part of a complex one, which we haven't tested and which can change fast with the wavelength. The index doesn't rise from 656 nm to 486, where it is 2.60 and 2.13, so it has no Abbe number.", "Sunlight (AM1.5G) offers 12.9 mA/cm² above the band gap of 2.08 eV, of which a film 500 nm thick on a mirror, with no reflection at its front, absorbs 12.1. With only the radiative loss of a perfect absorber with that gap, a film's efficiency would be 19.8%.", "Spin–orbit coupling, which is left out, narrows the least direct gap by 0.30 eV, and may move the onsets by as much. The absorption at 589 nm could then be much stronger. A solar cell's efficiency could be far from this one.", "The remaining notes are on the crystal's structure and ground state.", "One compound that might be among its lowest competing phases, Bi₁₅Ru₁₆O₅₅ (from the Materials Project, space group Cm, with 172 atoms in its primitive cell), went uncalculated, so the energy above the hull may be too low.", "The ground state's band edges weren't searched for again with spin–orbit coupling, so its gap with that may be too wide."]}, "run_times": {"this_property": ["HSE06 single point with band energies (33 atoms, 3×3×3 k-mesh, bands at 5 k-points): 65 s on 16 vCPUs (AMD EPYC 9R05).", "r²SCAN single point with independent-particle optics, 2 runs (33 atoms, 32 k-points): 60 s (1 k-point for the optics, 49 empty bands) and 13 min (114 empty bands) on 4 vCPUs (AMD EPYC).", "Together these used 75 vCPU-minutes."]}}